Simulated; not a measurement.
{"material": "amorphous Sc₀.₉Al₀.₁O₁.₅ on 4H-SiC", "family": "amorphous insulators on GaN and silicon carbide", "design": {"channel": "4H-SiC", "host": "Sc", "guest": "Al", "share": 0.1, "nitrogen": 0}, "what": "one periodic stack of partly crystallised Sc₀.₉Al₀.₁O₁.₅ and 4H-SiC(0001), with two interfaces", "formula": "Al4Sc36C120H24O72Si120", "method": "Quenched from the melt with the learned potential PET-MAD, and partly relaxed in r²SCAN with the channel's inner planes held. The barriers use this stack's line-up, HSE06 edges for the channel, and dielectric-dependent PBE0 edges for the vibrating glass. The channel is two mirrored halves, whose backs are capped with hydrogen and face each other across a gap.", "check_against_measurements": {"summary": "Barriers for holes were compared with 18 photoemission values from three groups, mostly of simple oxides on GaN. A change of insulator within one group's values was 0.63 eV off, against 1.03 eV for predicting no change, but among the metal oxides alone it was hardly better than predicting no change. Barriers for electrons failed the same check (1.6 eV off, no better than no change), and oxynitrides, the interface's own dipole and the other properties are unchecked.", "properties": {"barrier for holes": {"bar": "missed, with an error in a change of 0.63 eV, where 0.5 was allowed and predicting no change gives 1.03", "least_change_taken_as_resolved": "0.65 eV"}}, "failed": {"barrier for electrons": "an error in a change of 1.63 eV, against a bar of 0.50 and 1.60 for predicting no change"}}, "known_limit": "Against 12 measured cases on GaN and SiC, ten of this method's conduction edges were within about 0.8 eV, as often high as low. MgO's was about 3 eV too low, and that of an oxide of Al and Ti 1.5 eV too high. So a change in the barrier for electrons between insulators was no better than predicting none.", "caveats": ["By our own rule, a cell is partly crystallised if its cations' strongest Bragg peak is over half a perfect crystal's. Glassy ones have 0.15 to 0.4 of it, and some lie between.", "The hybrid's gaps of these glasses can miss those of real films by about 2 eV either way. Silica's is 9.9 eV against a measured 8.9 (Afanas'ev and Stesmans, 2000), and MgO's barriers on GaN are 2.3 eV for holes and 0.1 for electrons, against a measured 1.2 and 2.8 (Supardan and colleagues, 2019)."], "quench_ps": 13.8, "partly_crystallised": true, "strongest_bragg_peak_of_the_cations": 0.563, "barriers_ev": {"electrons": 0.786, "holes": 2.037}, "r2scan_gap_at_one_k_point_ev": 2.53, "largest_force_left_ev_angstrom": 0.105, "structure_from_learned_potential": {"lattice_angstrom": [[9.228, 5.328, 0.0], [-9.228, 5.328, 0.0], [0.0, 0.0, 43.437]], "sites_fractional": [["Si", 0.998, 0.5061, 0.632], ["Si", 0.1649, 0.8395, 0.6314], ["Si", 0.9979, 0.0084, 0.6308], ["Si", 0.1665, 0.3412, 0.6317], ["Si", 0.3331, 0.6758, 0.6323], ["Si", 0.3284, 0.1696, 0.631], ["Si", 0.4981, 0.506, 0.632], ["Si", 0.6647, 0.8398, 0.6312], ["Si", 0.4979, 0.0095, 0.6304], ["Si", 0.6667, 0.3411, 0.6318], ["Si", 0.8331, 0.6752, 0.632], ["Si", 0.8289, 0.1697, 0.6311], ["C", 0.1654, 0.6715, 0.6175], ["C", 0.3296, 0.004, 0.6162], ["C", 0.165, 0.1741, 0.6165], ["C", 0.3334, 0.5079, 0.6175], ["C", 0.4984, 0.8396, 0.6168], ["C", 0.4984, 0.3387, 0.6173], ["C", 0.6653, 0.6716, 0.6175], ["C", 0.8301, 0.0041, 0.6163], ["C", 0.6657, 0.1745, 0.6164], ["C", 0.8333, 0.5075, 0.6174], ["C", 0.9987, 0.8393, 0.6168], ["C", 0.9984, 0.3389, 0.6173], ["Si", 0.1665, 0.6673, 0.5734], ["Si", 0.3324, 0.0004, 0.573], ["Si", 0.1663, 0.168, 0.5731], ["Si", 0.3334, 0.5014, 0.5734], ["Si", 0.4996, 0.8341, 0.5732], ["Si", 0.4998, 0.3342, 0.5734], ["Si", 0.6665, 0.6673, 0.5734], ["Si", 0.8326, 0.0005, 0.573], ["Si", 0.6666, 0.1682, 0.5731], ["Si", 0.8334, 0.5012, 0.5734], ["Si", 0.9997, 0.8341, 0.5732], ["Si", 0.9998, 0.3343, 0.5734], ["C", 0.1667, 0.5, 0.5586], ["C", 0.3333, 0.8333, 0.5586], ["C", 0.1667, 1.0, 0.5586], ["C", 0.3333, 0.3333, 0.5586], ["C", 0.5, 0.6667, 0.5586], ["C", 0.5, 0.1667, 0.5586], ["C", 0.6667, 0.5, 0.5586], ["C", 0.8333, 0.8333, 0.5586], ["C", 0.6667, 1.0, 0.5586], ["C", 0.8333, 0.3333, 0.5586], ["C", 0.0, 0.6667, 0.5586], ["C", 0.0, 0.1667, 0.5586], ["Si", 0.1667, 0.5, 0.515], ["Si", 0.3333, 0.8333, 0.515], ["Si", 0.1667, 1.0, 0.515], ["Si", 0.3333, 0.3333, 0.515], ["Si", 0.5, 0.6667, 0.515], ["Si", 0.5, 0.1667, 0.515], ["Si", 0.6667, 0.5, 0.515], ["Si", 0.8333, 0.8333, 0.515], ["Si", 0.6667, 1.0, 0.515], ["Si", 0.8333, 0.3333, 0.515], ["Si", 0.0, 0.6667, 0.515], ["Si", 0.0, 0.1667, 0.515], ["C", 0.1667, 0.6667, 0.5004], ["C", 0.3333, 0.0, 0.5004], ["C", 0.1667, 0.1667, 0.5004], ["C", 0.3333, 0.5, 0.5004], ["C", 0.5, 0.8333, 0.5004], ["C", 0.5, 0.3333, 0.5004], ["C", 0.6667, 0.6667, 0.5004], ["C", 0.8333, 0.0, 0.5004], ["C", 0.6667, 0.1667, 0.5004], ["C", 0.8333, 0.5, 0.5004], ["C", 0.0, 0.8333, 0.5004], ["C", 0.0, 0.3333, 0.5004], ["Si", 0.1667, 0.6667, 0.457], ["Si", 0.3333, 0.0, 0.457], ["Si", 0.1667, 0.1667, 0.457], ["Si", 0.3333, 0.5, 0.457], ["Si", 0.5, 0.8333, 0.457], ["Si", 0.5, 0.3333, 0.457], ["Si", 0.6667, 0.6667, 0.457], ["Si", 0.8333, 0.0, 0.457], ["Si", 0.6667, 0.1667, 0.457], ["Si", 0.8333, 0.5, 0.457], ["Si", 0.0, 0.8333, 0.457], ["Si", 0.0, 0.3333, 0.457], ["C", 1.0, 0.5, 0.4426], ["C", 0.1667, 0.8333, 0.4426], ["C", 0.0, 0.0, 0.4426], ["C", 0.1667, 0.3333, 0.4426], ["C", 0.3333, 0.6667, 0.4426], ["C", 0.3333, 0.1667, 0.4426], ["C", 0.5, 0.5, 0.4426], ["C", 0.6667, 0.8333, 0.4426], ["C", 0.5, 1.0, 0.4426], ["C", 0.6667, 0.3333, 0.4426], ["C", 0.8333, 0.6667, 0.4426], ["C", 0.8333, 0.1667, 0.4426], ["Si", 1.0, 0.5, 0.399], ["Si", 0.1667, 0.8333, 0.399], ["Si", 0.0, 0.0, 0.399], ["Si", 0.1667, 0.3333, 0.399], ["Si", 0.3333, 0.6667, 0.399], ["Si", 0.3333, 0.1667, 0.399], ["Si", 0.5, 0.5, 0.399], ["Si", 0.6667, 0.8333, 0.399], ["Si", 0.5, 1.0, 0.399], ["Si", 0.6667, 0.3333, 0.399], ["Si", 0.8333, 0.6667, 0.399], ["Si", 0.8333, 0.1667, 0.399], ["C", 0.1667, 0.6667, 0.3845], ["C", 0.3333, 0.0, 0.3845], ["C", 0.1667, 0.1667, 0.3845], ["C", 0.3333, 0.5, 0.3845], ["C", 0.5, 0.8333, 0.3845], ["C", 0.5, 0.3333, 0.3845], ["C", 0.6667, 0.6667, 0.3845], ["C", 0.8333, 0.0, 0.3845], ["C", 0.6667, 0.1667, 0.3845], ["C", 0.8333, 0.5, 0.3845], ["C", 0.0, 0.8333, 0.3845], ["C", 0.0, 0.3333, 0.3845], ["H", 0.1667, 0.6667, 0.3599], ["H", 0.3333, 0.0, 0.3599], ["H", 0.1667, 0.1667, 0.3599], ["H", 0.3333, 0.5, 0.3599], ["H", 0.5, 0.8333, 0.3599], ["H", 0.5, 0.3333, 0.3599], ["H", 0.6667, 0.6667, 0.3599], ["H", 0.8333, 0.0, 0.3599], ["H", 0.6667, 0.1667, 0.3599], ["H", 0.8333, 0.5, 0.3599], ["H", 0.0, 0.8333, 0.3599], ["H", 0.0, 0.3333, 0.3599], ["Si", 0.0011, 0.4981, 0.9993], ["Si", 0.1656, 0.8312, 0.9993], ["Si", 0.0008, 0.9994, 0.0009], ["Si", 0.1679, 0.3332, 0.0013], ["Si", 0.3323, 0.6641, 0.0], ["Si", 0.3336, 0.1646, 0.0013], ["Si", 0.5015, 0.5038, 0.0005], ["Si", 0.6689, 0.8329, 0.0003], ["Si", 0.5011, 0.9989, 0.9974], ["Si", 0.6708, 0.3323, 0.0008], ["Si", 0.8352, 0.6671, 0.9988], ["Si", 0.838, 0.1653, 0.0004], ["C", 0.1662, 0.6654, 0.0139], ["C", 0.3342, 0.9975, 0.0138], ["C", 0.1671, 0.1656, 0.015], ["C", 0.334, 0.4997, 0.015], ["C", 0.5004, 0.8326, 0.0134], ["C", 0.5022, 0.3344, 0.0139], ["C", 0.6693, 0.6671, 0.0145], ["C", 0.8346, 0.9987, 0.0148], ["C", 0.6686, 0.164, 0.0137], ["C", 0.836, 0.501, 0.0139], ["C", 0.0006, 0.833, 0.0143], ["C", 0.0011, 0.3336, 0.0151], ["Si", 0.1664, 0.6664, 0.0577], ["Si", 0.3336, 0.9991, 0.0576], ["Si", 0.1665, 0.1663, 0.0584], ["Si", 0.3335, 0.5001, 0.0583], ["Si", 0.4999, 0.8335, 0.0574], ["Si", 0.5005, 0.3337, 0.0579], ["Si", 0.6673, 0.6668, 0.058], ["Si", 0.8334, 0.9997, 0.0582], ["Si", 0.6667, 0.1657, 0.0576], ["Si", 0.8341, 0.5005, 0.0577], ["Si", 1.0, 0.8332, 0.0579], ["Si", 1.0, 0.3337, 0.0582], ["C", 0.1667, 0.5, 0.0723], ["C", 0.3333, 0.8333, 0.0723], ["C", 0.1667, 1.0, 0.0723], ["C", 0.3333, 0.3333, 0.0723], ["C", 0.5, 0.6667, 0.0723], ["C", 0.5, 0.1667, 0.0723], ["C", 0.6667, 0.5, 0.0723], ["C", 0.8333, 0.8333, 0.0723], ["C", 0.6667, 1.0, 0.0723], ["C", 0.8333, 0.3333, 0.0723], ["C", 0.0, 0.6667, 0.0723], ["C", 0.0, 0.1667, 0.0723], ["Si", 0.1667, 0.5, 0.1159], ["Si", 0.3333, 0.8333, 0.1159], ["Si", 0.1667, 1.0, 0.1159], ["Si", 0.3333, 0.3333, 0.1159], ["Si", 0.5, 0.6667, 0.1159], ["Si", 0.5, 0.1667, 0.1159], ["Si", 0.6667, 0.5, 0.1159], ["Si", 0.8333, 0.8333, 0.1159], ["Si", 0.6667, 1.0, 0.1159], ["Si", 0.8333, 0.3333, 0.1159], ["Si", 0.0, 0.6667, 0.1159], ["Si", 0.0, 0.1667, 0.1159], ["C", 0.1667, 0.6667, 0.1304], ["C", 0.3333, 0.0, 0.1304], ["C", 0.1667, 0.1667, 0.1304], ["C", 0.3333, 0.5, 0.1304], ["C", 0.5, 0.8333, 0.1304], ["C", 0.5, 0.3333, 0.1304], ["C", 0.6667, 0.6667, 0.1304], ["C", 0.8333, 0.0, 0.1304], ["C", 0.6667, 0.1667, 0.1304], ["C", 0.8333, 0.5, 0.1304], ["C", 0.0, 0.8333, 0.1304], ["C", 0.0, 0.3333, 0.1304], ["Si", 0.1667, 0.6667, 0.1739], ["Si", 0.3333, 0.0, 0.1739], ["Si", 0.1667, 0.1667, 0.1739], ["Si", 0.3333, 0.5, 0.1739], ["Si", 0.5, 0.8333, 0.1739], ["Si", 0.5, 0.3333, 0.1739], ["Si", 0.6667, 0.6667, 0.1739], ["Si", 0.8333, 0.0, 0.1739], ["Si", 0.6667, 0.1667, 0.1739], ["Si", 0.8333, 0.5, 0.1739], ["Si", 0.0, 0.8333, 0.1739], ["Si", 0.0, 0.3333, 0.1739], ["C", 1.0, 0.5, 0.1883], ["C", 0.1667, 0.8333, 0.1883], ["C", 0.0, 0.0, 0.1883], ["C", 0.1667, 0.3333, 0.1883], ["C", 0.3333, 0.6667, 0.1883], ["C", 0.3333, 0.1667, 0.1883], ["C", 0.5, 0.5, 0.1883], ["C", 0.6667, 0.8333, 0.1883], ["C", 0.5, 1.0, 0.1883], ["C", 0.6667, 0.3333, 0.1883], ["C", 0.8333, 0.6667, 0.1883], ["C", 0.8333, 0.1667, 0.1883], ["Si", 1.0, 0.5, 0.2319], ["Si", 0.1667, 0.8333, 0.2319], ["Si", 0.0, 0.0, 0.2319], ["Si", 0.1667, 0.3333, 0.2319], ["Si", 0.3333, 0.6667, 0.2319], ["Si", 0.3333, 0.1667, 0.2319], ["Si", 0.5, 0.5, 0.2319], ["Si", 0.6667, 0.8333, 0.2319], ["Si", 0.5, 1.0, 0.2319], ["Si", 0.6667, 0.3333, 0.2319], ["Si", 0.8333, 0.6667, 0.2319], ["Si", 0.8333, 0.1667, 0.2319], ["C", 0.1667, 0.6667, 0.2464], ["C", 0.3333, 0.0, 0.2464], ["C", 0.1667, 0.1667, 0.2464], ["C", 0.3333, 0.5, 0.2464], ["C", 0.5, 0.8333, 0.2464], ["C", 0.5, 0.3333, 0.2464], ["C", 0.6667, 0.6667, 0.2464], ["C", 0.8333, 0.0, 0.2464], ["C", 0.6667, 0.1667, 0.2464], ["C", 0.8333, 0.5, 0.2464], ["C", 0.0, 0.8333, 0.2464], ["C", 0.0, 0.3333, 0.2464], ["H", 0.1667, 0.6667, 0.271], ["H", 0.3333, 0.0, 0.271], ["H", 0.1667, 0.1667, 0.271], ["H", 0.3333, 0.5, 0.271], ["H", 0.5, 0.8333, 0.271], ["H", 0.5, 0.3333, 0.271], ["H", 0.6667, 0.6667, 0.271], ["H", 0.8333, 0.0, 0.271], ["H", 0.6667, 0.1667, 0.271], ["H", 0.8333, 0.5, 0.271], ["H", 0.0, 0.8333, 0.271], ["H", 0.0, 0.3333, 0.271], ["O", 0.6533, 0.5113, 0.8431], ["O", 0.306, 0.8284, 0.8399], ["Sc", 0.6885, 0.3493, 0.8742], ["Sc", 0.9841, 0.8351, 0.7635], ["Sc", 0.0312, 0.8941, 0.6961], ["O", 0.8153, 0.865, 0.8421], ["O", 0.2058, 0.5254, 0.8381], ["Sc", 0.5, 0.7039, 0.9337], ["Sc", 0.6725, 0.2084, 0.7567], ["O", 0.3508, 0.8597, 0.727], ["O", 0.8332, 0.6833, 0.6707], ["O", 0.335, 0.1655, 0.9636], ["Al", 0.022, 0.1735, 0.9413], ["Sc", 0.182, 0.996, 0.9338], ["O", 0.5032, 0.7019, 0.7228], ["Sc", 0.5169, 0.404, 0.7558], ["O", 0.8349, 0.3869, 0.8424], ["Sc", 0.9952, 0.6466, 0.9282], ["O", 0.8441, 0.2175, 0.7841], ["Sc", 0.5064, 0.3413, 0.9435], ["O", 0.5017, 0.5096, 0.9625], ["O", 0.4671, 0.519, 0.7945], ["O", 0.8333, 0.4688, 0.908], ["O", 0.3462, 0.3608, 0.7268], ["O", 0.8102, 0.688, 0.7882], ["Sc", 0.4844, 0.0096, 0.8276], ["O", 0.3344, 0.6864, 0.671], ["O", 0.4958, 0.0249, 0.7814], ["O", 0.5131, 0.6957, 0.8502], ["O", 0.1555, 0.6364, 0.905], ["O", 0.9977, 0.822, 0.908], ["Sc", 0.1764, 0.4903, 0.9302], ["O", 0.3404, 0.2147, 0.7811], ["O", 0.0008, 0.4925, 0.9609], ["O", 0.1696, 0.3592, 0.6697], ["O", 0.0075, 0.296, 0.9133], ["Al", 0.4999, 0.0141, 0.9192], ["O", 0.9732, 0.0247, 0.7788], ["O", 0.8478, 0.8507, 0.7251], ["Al", 0.3039, 0.5288, 0.803], ["O", 0.993, 0.5077, 0.6708], ["O", 0.6517, 0.0173, 0.7322], ["O", 0.0151, 0.7056, 0.8337], ["O", 0.1572, 0.5145, 0.7211], ["O", 0.8463, 0.3616, 0.7277], ["O", 0.3487, 0.3453, 0.8521], ["Sc", 0.0182, 0.404, 0.757], ["O", 0.3265, 0.1688, 0.6683], ["Sc", 0.178, 0.7034, 0.7026], ["Sc", 0.3089, 0.6843, 0.8706], ["O", 0.6462, 0.3664, 0.7861], ["O", 0.3506, 0.0348, 0.9081], ["Sc", 0.673, 0.6968, 0.7004], ["O", 0.3267, 0.6485, 0.9624], ["O", 0.6555, 0.7065, 0.9047], ["O", 0.6557, 0.836, 0.6693], ["O", 0.1652, 0.1653, 0.9152], ["O", 0.0025, 0.7017, 0.7226], ["O", 0.4941, 0.5079, 0.6708], ["O", 0.1529, 0.827, 0.9617], ["Sc", 0.6734, 0.8809, 0.8737], ["O", 0.8599, 0.1674, 0.9628], ["O", 0.6585, 0.0103, 0.8418], ["Sc", 0.4815, 0.3084, 0.6934], ["O", 0.6697, 0.358, 0.6698], ["O", 0.6748, 0.8284, 0.9625], ["Sc", 0.6565, 0.7048, 0.8115], ["Sc", 0.3302, 0.1751, 0.877], ["Sc", 0.9825, 0.3155, 0.6929], ["Sc", 0.1668, 0.2043, 0.7577], ["Sc", 0.9994, 0.3767, 0.8242], ["O", 0.6728, 0.3294, 0.963], ["O", 0.5045, 0.2147, 0.733], ["Sc", 0.8287, 0.0436, 0.8119], ["O", 0.9686, 0.1936, 0.8408], ["O", 0.0038, 0.2144, 0.7313], ["Sc", 0.5023, 0.5257, 0.8748], ["O", 0.488, 0.1863, 0.8471], ["O", 0.149, 0.0148, 0.7343], ["Sc", 0.8288, 0.5313, 0.8115], ["O", 0.0022, 0.0082, 0.9621], ["O", 0.3203, 0.6931, 0.7884], ["O", 0.1711, 0.8592, 0.7822], ["O", 0.8285, 0.1697, 0.6684], ["Sc", 0.4697, 0.3323, 0.818], ["O", 0.6563, 0.5131, 0.7208], ["O", 0.8451, 0.6764, 0.9611], ["Sc", 0.3273, 0.0219, 0.7542], ["Sc", 0.8214, 0.3015, 0.932], ["Sc", 0.9843, 0.8381, 0.8586], ["Sc", 0.4849, 0.8313, 0.7607], ["Sc", 0.5257, 0.8954, 0.6952], ["O", 0.9982, 0.0129, 0.6679], ["Sc", 0.8347, 0.016, 0.7441], ["O", 0.8624, 0.0012, 0.9042], ["O", 0.017, 0.5377, 0.7916], ["O", 0.1593, 0.3731, 0.7848], ["Sc", 0.832, 0.5144, 0.7011], ["O", 0.6532, 0.1761, 0.9054], ["O", 0.5034, 0.9986, 0.96], ["Al", 0.1693, 0.7256, 0.808], ["O", 0.4984, 0.0175, 0.6674], ["O", 0.1585, 0.3271, 0.9638], ["O", 0.1298, 0.0418, 0.8602], ["O", 0.6713, 0.8692, 0.7839], ["Sc", 0.0307, 0.1499, 0.879], ["O", 0.5141, 0.3589, 0.8993], ["O", 0.4964, 0.8571, 0.9032], ["Sc", 0.8286, 0.8275, 0.9315], ["O", 0.1575, 0.835, 0.6695], ["O", 0.3547, 0.5488, 0.904], ["Sc", 0.3295, 0.5112, 0.7009]]}, "structure_after_r2scan": {"lattice_angstrom": [[9.228, 5.328, 0.0], [-9.228, 5.328, 0.0], [0.0, 0.0, 43.437]], "sites_fractional": [["Si", 0.9976, 0.5021, 0.6316], ["Si", 0.1651, 0.8358, 0.631], ["Si", 0.998, 0.0046, 0.6305], ["Si", 0.1663, 0.3373, 0.6311], ["Si", 0.3328, 0.6718, 0.6319], ["Si", 0.3287, 0.1663, 0.6306], ["Si", 0.4977, 0.5019, 0.6316], ["Si", 0.6648, 0.8363, 0.6309], ["Si", 0.4981, 0.0057, 0.6302], ["Si", 0.6662, 0.3372, 0.6313], ["Si", 0.8329, 0.6713, 0.6316], ["Si", 0.8292, 0.1664, 0.6307], ["C", 0.1652, 0.6681, 0.6174], ["C", 0.33, 0.001, 0.616], ["C", 0.165, 0.1708, 0.6163], ["C", 0.3333, 0.5045, 0.6173], ["C", 0.4984, 0.8363, 0.6167], ["C", 0.4983, 0.3355, 0.617], ["C", 0.6651, 0.6683, 0.6173], ["C", 0.8304, 0.001, 0.6162], ["C", 0.6657, 0.1711, 0.6163], ["C", 0.833, 0.504, 0.6172], ["C", 0.9988, 0.836, 0.6167], ["C", 0.9984, 0.3357, 0.617], ["Si", 0.1665, 0.6667, 0.5734], ["Si", 0.3324, 0.9999, 0.5729], ["Si", 0.1663, 0.1675, 0.5731], ["Si", 0.3335, 0.5009, 0.5734], ["Si", 0.4996, 0.8336, 0.5732], ["Si", 0.4997, 0.3337, 0.5733], ["Si", 0.6664, 0.6668, 0.5734], ["Si", 0.8326, 1.0, 0.573], ["Si", 0.6665, 0.1676, 0.573], ["Si", 0.8334, 0.5007, 0.5733], ["Si", 0.9997, 0.8336, 0.5732], ["Si", 0.9997, 0.3337, 0.5733], ["C", 0.1667, 0.5, 0.5586], ["C", 0.3333, 0.8333, 0.5586], ["C", 0.1667, 1.0, 0.5586], ["C", 0.3333, 0.3333, 0.5586], ["C", 0.5, 0.6667, 0.5586], ["C", 0.5, 0.1667, 0.5586], ["C", 0.6667, 0.5, 0.5586], ["C", 0.8333, 0.8333, 0.5586], ["C", 0.6667, 1.0, 0.5586], ["C", 0.8333, 0.3333, 0.5586], ["C", 0.0, 0.6667, 0.5586], ["C", 0.0, 0.1667, 0.5586], ["Si", 0.1667, 0.5, 0.515], ["Si", 0.3333, 0.8333, 0.515], ["Si", 0.1667, 1.0, 0.515], ["Si", 0.3333, 0.3333, 0.515], ["Si", 0.5, 0.6667, 0.515], ["Si", 0.5, 0.1667, 0.515], ["Si", 0.6667, 0.5, 0.515], ["Si", 0.8333, 0.8333, 0.515], ["Si", 0.6667, 1.0, 0.515], ["Si", 0.8333, 0.3333, 0.515], ["Si", 0.0, 0.6667, 0.515], ["Si", 0.0, 0.1667, 0.515], ["C", 0.1667, 0.6667, 0.5004], ["C", 0.3333, 0.0, 0.5004], ["C", 0.1667, 0.1667, 0.5004], ["C", 0.3333, 0.5, 0.5004], ["C", 0.5, 0.8333, 0.5004], ["C", 0.5, 0.3333, 0.5004], ["C", 0.6667, 0.6667, 0.5004], ["C", 0.8333, 0.0, 0.5004], ["C", 0.6667, 0.1667, 0.5004], ["C", 0.8333, 0.5, 0.5004], ["C", 0.0, 0.8333, 0.5004], ["C", 0.0, 0.3333, 0.5004], ["Si", 0.1667, 0.6667, 0.457], ["Si", 0.3333, 0.0, 0.457], ["Si", 0.1667, 0.1667, 0.457], ["Si", 0.3333, 0.5, 0.457], ["Si", 0.5, 0.8333, 0.457], ["Si", 0.5, 0.3333, 0.457], ["Si", 0.6667, 0.6667, 0.457], ["Si", 0.8333, 0.0, 0.457], ["Si", 0.6667, 0.1667, 0.457], ["Si", 0.8333, 0.5, 0.457], ["Si", 0.0, 0.8333, 0.457], ["Si", 0.0, 0.3333, 0.457], ["C", 1.0, 0.5, 0.4426], ["C", 0.1667, 0.8333, 0.4426], ["C", 0.0, 0.0, 0.4426], ["C", 0.1667, 0.3333, 0.4426], ["C", 0.3333, 0.6667, 0.4426], ["C", 0.3333, 0.1667, 0.4426], ["C", 0.5, 0.5, 0.4426], ["C", 0.6667, 0.8333, 0.4426], ["C", 0.5, 1.0, 0.4426], ["C", 0.6667, 0.3333, 0.4426], ["C", 0.8333, 0.6667, 0.4426], ["C", 0.8333, 0.1667, 0.4426], ["Si", 1.0, 0.5, 0.399], ["Si", 0.1667, 0.8333, 0.399], ["Si", 0.0, 0.0, 0.399], ["Si", 0.1667, 0.3333, 0.399], ["Si", 0.3333, 0.6667, 0.399], ["Si", 0.3333, 0.1667, 0.399], ["Si", 0.5, 0.5, 0.399], ["Si", 0.6667, 0.8333, 0.399], ["Si", 0.5, 1.0, 0.399], ["Si", 0.6667, 0.3333, 0.399], ["Si", 0.8333, 0.6667, 0.399], ["Si", 0.8333, 0.1667, 0.399], ["C", 0.1667, 0.6667, 0.3845], ["C", 0.3333, 0.0, 0.3845], ["C", 0.1667, 0.1667, 0.3845], ["C", 0.3333, 0.5, 0.3845], ["C", 0.5, 0.8333, 0.3845], ["C", 0.5, 0.3333, 0.3845], ["C", 0.6667, 0.6667, 0.3845], ["C", 0.8333, 0.0, 0.3845], ["C", 0.6667, 0.1667, 0.3845], ["C", 0.8333, 0.5, 0.3845], ["C", 0.0, 0.8333, 0.3845], ["C", 0.0, 0.3333, 0.3845], ["H", 0.1667, 0.6667, 0.3599], ["H", 0.3333, 0.0, 0.3599], ["H", 0.1667, 0.1667, 0.3599], ["H", 0.3333, 0.5, 0.3599], ["H", 0.5, 0.8333, 0.3599], ["H", 0.5, 0.3333, 0.3599], ["H", 0.6667, 0.6667, 0.3599], ["H", 0.8333, 0.0, 0.3599], ["H", 0.6667, 0.1667, 0.3599], ["H", 0.8333, 0.5, 0.3599], ["H", 0.0, 0.8333, 0.3599], ["H", 0.0, 0.3333, 0.3599], ["Si", 0.0013, 0.495, 0.9993], ["Si", 0.1658, 0.828, 0.9992], ["Si", 0.0007, 0.9964, 0.0009], ["Si", 0.1682, 0.3304, 0.0012], ["Si", 0.3324, 0.6614, 0.9997], ["Si", 0.3332, 0.1614, 0.0011], ["Si", 0.5014, 0.5008, 0.0002], ["Si", 0.6687, 0.83, 0.9999], ["Si", 0.5015, 0.9961, 0.9973], ["Si", 0.6711, 0.3293, 0.0005], ["Si", 0.8353, 0.664, 0.9988], ["Si", 0.8383, 0.1622, 0.0002], ["C", 0.1667, 0.6628, 0.0137], ["C", 0.3346, 0.995, 0.0136], ["C", 0.1672, 0.1631, 0.0149], ["C", 0.3343, 0.4972, 0.0148], ["C", 0.5005, 0.8301, 0.0132], ["C", 0.5022, 0.3315, 0.0136], ["C", 0.6691, 0.6643, 0.0143], ["C", 0.8344, 0.9958, 0.0147], ["C", 0.6689, 0.1616, 0.0135], ["C", 0.8359, 0.498, 0.0137], ["C", 0.0007, 0.8305, 0.0142], ["C", 0.0014, 0.3309, 0.0149], ["Si", 0.1665, 0.6659, 0.0576], ["Si", 0.3335, 0.9986, 0.0575], ["Si", 0.1665, 0.1658, 0.0582], ["Si", 0.3335, 0.4997, 0.0581], ["Si", 0.4999, 0.8329, 0.0573], ["Si", 0.5005, 0.3333, 0.0577], ["Si", 0.6673, 0.6663, 0.0578], ["Si", 0.8333, 0.9991, 0.0581], ["Si", 0.6669, 0.1653, 0.0575], ["Si", 0.8341, 0.5, 0.0576], ["Si", 0.9999, 0.8328, 0.0578], ["Si", 1.0, 0.3333, 0.0581], ["C", 0.1667, 0.5, 0.0723], ["C", 0.3333, 0.8333, 0.0723], ["C", 0.1667, 1.0, 0.0723], ["C", 0.3333, 0.3333, 0.0723], ["C", 0.5, 0.6667, 0.0723], ["C", 0.5, 0.1667, 0.0723], ["C", 0.6667, 0.5, 0.0723], ["C", 0.8333, 0.8333, 0.0723], ["C", 0.6667, 1.0, 0.0723], ["C", 0.8333, 0.3333, 0.0723], ["C", 0.0, 0.6667, 0.0723], ["C", 0.0, 0.1667, 0.0723], ["Si", 0.1667, 0.5, 0.1159], ["Si", 0.3333, 0.8333, 0.1159], ["Si", 0.1667, 1.0, 0.1159], ["Si", 0.3333, 0.3333, 0.1159], ["Si", 0.5, 0.6667, 0.1159], ["Si", 0.5, 0.1667, 0.1159], ["Si", 0.6667, 0.5, 0.1159], ["Si", 0.8333, 0.8333, 0.1159], ["Si", 0.6667, 1.0, 0.1159], ["Si", 0.8333, 0.3333, 0.1159], ["Si", 0.0, 0.6667, 0.1159], ["Si", 0.0, 0.1667, 0.1159], ["C", 0.1667, 0.6667, 0.1304], ["C", 0.3333, 0.0, 0.1304], ["C", 0.1667, 0.1667, 0.1304], ["C", 0.3333, 0.5, 0.1304], ["C", 0.5, 0.8333, 0.1304], ["C", 0.5, 0.3333, 0.1304], ["C", 0.6667, 0.6667, 0.1304], ["C", 0.8333, 0.0, 0.1304], ["C", 0.6667, 0.1667, 0.1304], ["C", 0.8333, 0.5, 0.1304], ["C", 0.0, 0.8333, 0.1304], ["C", 0.0, 0.3333, 0.1304], ["Si", 0.1667, 0.6667, 0.1739], ["Si", 0.3333, 0.0, 0.1739], ["Si", 0.1667, 0.1667, 0.1739], ["Si", 0.3333, 0.5, 0.1739], ["Si", 0.5, 0.8333, 0.1739], ["Si", 0.5, 0.3333, 0.1739], ["Si", 0.6667, 0.6667, 0.1739], ["Si", 0.8333, 0.0, 0.1739], ["Si", 0.6667, 0.1667, 0.1739], ["Si", 0.8333, 0.5, 0.1739], ["Si", 0.0, 0.8333, 0.1739], ["Si", 0.0, 0.3333, 0.1739], ["C", 1.0, 0.5, 0.1883], ["C", 0.1667, 0.8333, 0.1883], ["C", 0.0, 0.0, 0.1883], ["C", 0.1667, 0.3333, 0.1883], ["C", 0.3333, 0.6667, 0.1883], ["C", 0.3333, 0.1667, 0.1883], ["C", 0.5, 0.5, 0.1883], ["C", 0.6667, 0.8333, 0.1883], ["C", 0.5, 1.0, 0.1883], ["C", 0.6667, 0.3333, 0.1883], ["C", 0.8333, 0.6667, 0.1883], ["C", 0.8333, 0.1667, 0.1883], ["Si", 1.0, 0.5, 0.2319], ["Si", 0.1667, 0.8333, 0.2319], ["Si", 0.0, 0.0, 0.2319], ["Si", 0.1667, 0.3333, 0.2319], ["Si", 0.3333, 0.6667, 0.2319], ["Si", 0.3333, 0.1667, 0.2319], ["Si", 0.5, 0.5, 0.2319], ["Si", 0.6667, 0.8333, 0.2319], ["Si", 0.5, 1.0, 0.2319], ["Si", 0.6667, 0.3333, 0.2319], ["Si", 0.8333, 0.6667, 0.2319], ["Si", 0.8333, 0.1667, 0.2319], ["C", 0.1667, 0.6667, 0.2464], ["C", 0.3333, 0.0, 0.2464], ["C", 0.1667, 0.1667, 0.2464], ["C", 0.3333, 0.5, 0.2464], ["C", 0.5, 0.8333, 0.2464], ["C", 0.5, 0.3333, 0.2464], ["C", 0.6667, 0.6667, 0.2464], ["C", 0.8333, 0.0, 0.2464], ["C", 0.6667, 0.1667, 0.2464], ["C", 0.8333, 0.5, 0.2464], ["C", 0.0, 0.8333, 0.2464], ["C", 0.0, 0.3333, 0.2464], ["H", 0.1667, 0.6667, 0.271], ["H", 0.3333, 0.0, 0.271], ["H", 0.1667, 0.1667, 0.271], ["H", 0.3333, 0.5, 0.271], ["H", 0.5, 0.8333, 0.271], ["H", 0.5, 0.3333, 0.271], ["H", 0.6667, 0.6667, 0.271], ["H", 0.8333, 0.0, 0.271], ["H", 0.6667, 0.1667, 0.271], ["H", 0.8333, 0.5, 0.271], ["H", 0.0, 0.8333, 0.271], ["H", 0.0, 0.3333, 0.271], ["O", 0.6536, 0.4991, 0.8429], ["O", 0.3076, 0.8155, 0.8387], ["Sc", 0.6884, 0.3383, 0.8742], ["Sc", 0.9818, 0.8213, 0.7627], ["Sc", 0.031, 0.8874, 0.6956], ["O", 0.8154, 0.8515, 0.8417], ["O", 0.208, 0.5137, 0.8379], ["Sc", 0.5, 0.6953, 0.9338], ["Sc", 0.6721, 0.1964, 0.7565], ["O", 0.3505, 0.8498, 0.7265], ["O", 0.8329, 0.6765, 0.6703], ["O", 0.334, 0.1605, 0.9633], ["Al", 0.0243, 0.1691, 0.9415], ["Sc", 0.1823, 0.9889, 0.9341], ["O", 0.5027, 0.6927, 0.7222], ["Sc", 0.5189, 0.3949, 0.7557], ["O", 0.833, 0.3721, 0.8421], ["Sc", 0.9951, 0.6392, 0.9286], ["O", 0.8438, 0.2001, 0.7828], ["Sc", 0.5054, 0.3348, 0.9436], ["O", 0.5013, 0.5043, 0.962], ["O", 0.4671, 0.5062, 0.7942], ["O", 0.8344, 0.4608, 0.9076], ["O", 0.3476, 0.3514, 0.7266], ["O", 0.8074, 0.6726, 0.7873], ["Sc", 0.4862, 0.9981, 0.8272], ["O", 0.3337, 0.6793, 0.6707], ["O", 0.4955, 0.0124, 0.781], ["O", 0.514, 0.6839, 0.85], ["O", 0.1542, 0.6275, 0.9047], ["O", 0.9983, 0.8144, 0.908], ["Sc", 0.1765, 0.4839, 0.9305], ["O", 0.342, 0.2028, 0.7806], ["O", 0.0006, 0.487, 0.9607], ["O", 0.1692, 0.3535, 0.6691], ["O", 0.0074, 0.288, 0.913], ["Al", 0.5001, 0.0054, 0.9194], ["O", 0.9738, 0.0118, 0.7781], ["O", 0.8478, 0.8425, 0.7245], ["Al", 0.3042, 0.5159, 0.8028], ["O", 0.9929, 0.5012, 0.6704], ["O", 0.6513, 0.0063, 0.7319], ["O", 0.016, 0.696, 0.8331], ["O", 0.1557, 0.5043, 0.7206], ["O", 0.8471, 0.352, 0.7275], ["O", 0.3499, 0.3343, 0.8518], ["Sc", 0.0193, 0.393, 0.7568], ["O", 0.3271, 0.165, 0.6678], ["Sc", 0.1769, 0.6944, 0.7019], ["Sc", 0.3088, 0.6737, 0.8704], ["O", 0.6467, 0.3538, 0.786], ["O", 0.3504, 0.0249, 0.9081], ["Sc", 0.6729, 0.6887, 0.6996], ["O", 0.327, 0.6445, 0.962], ["O", 0.6553, 0.6964, 0.9048], ["O", 0.6547, 0.8294, 0.6689], ["O", 0.1644, 0.1571, 0.9151], ["O", 0.0011, 0.6928, 0.7218], ["O", 0.4938, 0.5014, 0.6704], ["O", 0.1535, 0.8215, 0.9616], ["Sc", 0.6736, 0.8698, 0.8735], ["O", 0.8609, 0.1625, 0.9626], ["O", 0.6595, 0.9973, 0.8412], ["Sc", 0.4811, 0.2996, 0.6935], ["O", 0.6687, 0.3521, 0.6692], ["O", 0.6744, 0.8239, 0.9621], ["Sc", 0.6568, 0.6926, 0.8113], ["Sc", 0.33, 0.1634, 0.8766], ["Sc", 0.9832, 0.308, 0.6929], ["Sc", 0.1672, 0.192, 0.7575], ["Sc", 0.0012, 0.3652, 0.8244], ["O", 0.6725, 0.325, 0.9625], ["O", 0.5057, 0.2044, 0.7327], ["Sc", 0.8305, 0.0303, 0.8115], ["O", 0.9713, 0.1811, 0.84], ["O", 0.0058, 0.2046, 0.7309], ["Sc", 0.502, 0.5143, 0.8749], ["O", 0.4876, 0.1739, 0.8468], ["O", 0.1507, 0.005, 0.7338], ["Sc", 0.8276, 0.5184, 0.8115], ["O", 0.0022, 0.0032, 0.9618], ["O", 0.3175, 0.6777, 0.7875], ["O", 0.1691, 0.8443, 0.781], ["O", 0.8295, 0.1662, 0.6679], ["Sc", 0.4695, 0.3187, 0.8177], ["O", 0.655, 0.5033, 0.7202], ["O", 0.8448, 0.6705, 0.961], ["Sc", 0.3273, 0.01, 0.754], ["Sc", 0.8205, 0.2942, 0.9322], ["Sc", 0.9848, 0.8273, 0.8588], ["Sc", 0.4839, 0.8178, 0.7603], ["Sc", 0.5246, 0.8882, 0.6949], ["O", 0.9978, 0.0062, 0.6676], ["Sc", 0.8352, 0.0076, 0.7441], ["O", 0.8606, 0.9898, 0.9031], ["O", 0.0155, 0.5239, 0.7917], ["O", 0.1593, 0.3606, 0.7846], ["Sc", 0.8314, 0.5049, 0.7006], ["O", 0.6534, 0.1664, 0.9053], ["O", 0.5046, 0.9946, 0.9599], ["Al", 0.1686, 0.7134, 0.8074], ["O", 0.4981, 0.0107, 0.6672], ["O", 0.1599, 0.3225, 0.9636], ["O", 0.1293, 0.0315, 0.86], ["O", 0.6704, 0.8562, 0.7836], ["Sc", 0.0304, 0.1411, 0.8791], ["O", 0.5133, 0.348, 0.8992], ["O", 0.4969, 0.8488, 0.9029], ["Sc", 0.8285, 0.8204, 0.9318], ["O", 0.1569, 0.8283, 0.6691], ["O", 0.354, 0.5396, 0.9038], ["Sc", 0.3294, 0.502, 0.7005]]}, "definitions": "The barrier for holes is the channel's valence edge less the insulator's, and that for electrons is the insulator's conduction edge less the channel's. By our own rule, the glass's valence edge passes over one filled level for every 20 anions, which in oxides usually puts it 0.2 to 0.7 eV under the highest, and with nitrogen can put it further. Its conduction edge passes over up to as many empty levels that are spread over fewer than ten atoms.", "run_times": ["r²SCAN and HSE06 on the channel's crystal (8 atoms): 8 s on 16 vCPUs (Intel Xeon).", "melt, quench and vibrations of the glass with PET-MAD, 6 runs (105 atoms): 1,690 to 1,758 s each on 4 vCPUs (AMD EPYC).", "r²SCAN relaxation of the glass in the DFT code, 6 runs (105 atoms): 90 to 302 s each on 16 vCPUs (AMD EPYC, Intel Xeon).", "levels of the glass in the DFT code, once with HSE06 and twice with dielectric-dependent PBE0, 6 runs (105 atoms): 228 to 776 s each on 16 vCPUs (AMD EPYC, Intel Xeon).", "melt and quench of the insulator on the channel with PET-MAD, 10 runs (280 atoms): 780 to 4,178 s each on 16 vCPUs (AMD EPYC).", "r²SCAN relaxation of the stack in the DFT code, 10 runs (376 atoms): 167 to 543 s each on 16 vCPUs (AMD EPYC, Intel Xeon)."]}